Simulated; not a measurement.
{"material": "amorphous Si₇₇B₁₈H₅ at 2.435 g/cm³", "nominal_atomic_percent": {"B": 18.0, "H": 5.0, "Si": 77.0}, "how_its_cells_were_made": "Learned potentials (NEPs) cooled 6 melts of about 104 atoms (starting temperature 2300 to 2600 K) at 5 to 22 K/ps, at the stated density. Of several coolings of each, the amorphous one of lowest energy was annealed by the learned potential PET-MAD. The amorphous ones were 6 from NEP89. VASP, in r²SCAN+rVV10 without spin, then relaxed each glass's atoms at 0 K. Springs hindered gas molecules from forming while it was hot. The density is an input. So fast a quench leaves far more dangling bonds than a real film has, and the composition may really crystallise or unmix.", "cell": "Number 3 of 6. One cell's values scatter about the glass's.", "atoms_in_the_cell": {"B": 18, "H": 6, "Si": 80}, "structure": {"method": "A learned potential's quench, last relaxed in r²SCAN+rVV10 by our DFT code.", "cubic_cell_side_angstrom": 11.862, "positions_angstrom": {"B": [[10.56, 5.56, 9.61], [1.29, 4.71, 4.7], [8.17, 7.72, 9.66], [2.43, 6.32, 9.99], [3.08, 7.58, 10.89], [3.31, 7.44, 0.71], [1.82, 0.22, 11.45], [3.05, 7.69, 9.13], [7.74, 0.92, 7.52], [3.54, 6.03, 11.42], [0.13, 7.1, 3.1], [9.24, 6.52, 10.28], [1.9, 1.72, 0.34], [5.1, 1.54, 8.47], [6.41, 0.49, 8.46], [1.45, 6.21, 3.75], [2.53, 10.67, 0.17], [0.3, 10.01, 9.24]], "H": [[9.75, 8.61, 3.71], [6.37, 11.35, 9.14], [1.7, 6.59, 6.91], [7.75, 4.15, 7.77], [5.03, 2.28, 7.52], [4.25, 8.04, 1.13]], "Si": [[11.85, 8.68, 10.74], [1.88, 2.93, 3.87], [10.85, 9.74, 7.73], [8.13, 10.9, 7.35], [9.48, 4.21, 6.01], [6.67, 8.45, 10.84], [5.91, 3.02, 5.25], [4.24, 9.08, 3.4], [8.46, 4.85, 2.14], [9.13, 10.11, 3.64], [0.23, 11.8, 10.17], [6.25, 8.14, 2.74], [10.31, 0.14, 4.23], [8.95, 4.73, 11.21], [4.48, 8.87, 10.15], [1.77, 9.06, 8.36], [11.21, 11.55, 6.27], [4.76, 7.97, 7.85], [10.49, 11.67, 0.37], [1.34, 11.1, 5.13], [7.6, 9.76, 5.41], [2.65, 1.17, 5.23], [7.05, 10.56, 11.76], [8.82, 5.79, 4.39], [4.74, 4.44, 6.76], [8.89, 9.47, 9.0], [11.78, 1.83, 7.0], [2.19, 1.63, 7.46], [7.39, 10.08, 2.15], [2.58, 5.95, 1.9], [5.36, 5.36, 0.09], [3.42, 10.71, 1.97], [7.07, 0.46, 2.61], [1.26, 10.78, 2.86], [8.69, 1.3, 1.04], [6.62, 4.14, 10.5], [4.38, 4.39, 1.94], [9.47, 2.83, 2.61], [1.85, 8.82, 0.24], [4.23, 10.12, 7.01], [1.2, 5.18, 6.7], [0.72, 5.21, 0.7], [4.54, 6.62, 5.9], [8.92, 11.15, 10.53], [0.32, 8.78, 2.07], [10.6, 7.35, 4.41], [4.69, 0.78, 2.15], [8.4, 1.47, 4.19], [4.91, 0.94, 4.59], [9.2, 7.25, 0.36], [5.38, 10.49, 5.01], [11.52, 1.93, 3.22], [0.38, 6.38, 10.46], [3.69, 0.11, 8.41], [11.54, 3.48, 5.16], [6.25, 4.49, 3.41], [8.0, 7.59, 6.23], [4.76, 2.56, 10.15], [2.85, 4.28, 10.14], [2.82, 7.52, 4.57], [10.77, 6.15, 1.78], [10.8, 1.72, 9.12], [1.09, 3.32, 11.37], [6.85, 7.01, 0.82], [6.51, 4.82, 8.27], [10.81, 5.51, 7.59], [3.07, 2.44, 1.81], [8.55, 1.19, 9.29], [10.36, 9.31, 0.64], [7.93, 2.4, 6.22], [5.47, 0.56, 11.67], [3.81, 11.1, 10.56], [0.59, 0.65, 1.45], [6.93, 7.1, 8.22], [10.37, 7.68, 6.67], [2.22, 9.21, 6.11], [2.75, 3.85, 7.83], [7.34, 2.02, 11.09], [10.89, 3.66, 10.33], [6.47, 6.62, 4.49]]}}, "density": {"method": "It's an input.", "g_per_cm3": 2.44}, "pressure": {"method": "The static pressure at that density, in r²SCAN+rVV10 by our DFT code.", "known_error": "It was within 1.5 GPa of VASP's in 19 films. It depends on the quench, and isn't a prediction of a deposited film's stress.", "gpa": 1.9}, "thermal_conductivity": {"method": "Calculated by the harmonic theory of Allen and Feldman, in r²SCAN+rVV10 without spin, by our plane-wave PAW DFT code. That relaxed the cell's atoms again at its volume, to 0.003 eV/Å, and found its force constants by perturbation theory, at 500 eV and the k-point (¼, ¼, ¼). They were interpolated to 4×4×4 wavevectors. The long-ranged forces of the Born charges are left out in this cell, where the filled and empty levels at that k-point, which may be a defect's, lie within 0.5 eV, and the levels there are smeared by 0.05 eV. A mode's diffusivity sums its couplings to the others by the heat flux, and we gave that sum's delta function a Gaussian's standard deviation of 1.1 meV, which is four spacings of the lower half of the modes. The modes have Bose–Einstein statistics, and the structure is frozen at every temperature. Anharmonicity, the long free paths of sound waves, any electrons' heat and a film's interfaces are left out.", "known_error": "It failed its check, and can read far too low. For 17 films of silicon nitride, silicon and carbon at room temperature, it gave a median 0.7 of the measured value, and 0.4 to 1.0 for eight in ten. It told them apart no better than one constant does. Hydrogenated silicon came out at a third of the measured value, and a bulk diamond-like carbon at under a tenth. Three carbon films read 0.8 to 1.5 at room temperature, and 0.4 to 0.9 at 100 K.", "cautions": ["Some of these results are doubtful; see the notes after them."], "at_300_k_w_per_m_k": 0.709, "along_x_y_and_z_at_300_k_w_per_m_k": [0.647, 0.796, 0.685], "by_temperature_w_per_m_k": {"100 K": 0.424, "150 K": 0.557, "200 K": 0.634, "250 K": 0.68, "300 K": 0.709, "400 K": 0.742, "500 K": 0.758, "600 K": 0.767}, "notes_on_the_results": {"cautions": ["In this cell, halving or doubling the Gaussian changes the value at 100 K by 12%."]}}, "run_times": ["r²SCAN+rVV10 relaxation, perturbation theory and Allen–Feldman sums in our DFT code (104 atoms): 403 s on 16 vCPUs (AMD EPYC)."]}